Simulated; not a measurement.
{"series": "Ions by the loss of X from SiIX3, in the gas", "what_changes": "the ligand X", "about": "These values are gathered from the members' own records, and the series may have further members that aren't given here. A pair of members is compared in the methods that have both. The methods disagree on it if two put it in opposite orders, each by more than any stated margin, and it's otherwise too close to tell if one is within that margin. Signs are counted likewise. A percentage is null where the mean size is within the margin. Agreement between methods doesn't show that they're right.", "quantities": [{"quantity": "the threshold at 0 K of dissociative attachment, with the electron on what is lost, in eV", "methods_and_checks": ["A threshold is the least energy that an electron has to bring for the parts at rest, with no barrier or resonance calculated, and a negative one means that the step gives out energy. Single points in PySCF, in a triple-zeta basis with diffuse functions (quadruple zeta for CCSD(T)), on ωB97X-D3(BJ) structures, with a shared spin–orbit shift and, unless the value is vertical, zero-point energy. A member may never have been made. Each ion has the lowest form that any start reached. Other isomers weren't searched for, and may lie lower. Thresholds of attachment aren't checked against measurements."], "members": [{"member": "e⁻ + SiH3I → SiH2I + H⁻ (X = H)", "ωB97M-V": 3.06, "PBE0-D3(BJ)": 3.02, "r²SCAN-D4": 2.92, "B2GP-PLYP-D3(BJ)": 3.2, "CCSD(T)": 3.09}, {"member": "e⁻ + SiMe3I → SiMe2I + CH3⁻ (X = Me)", "ωB97M-V": 3.9, "PBE0-D3(BJ)": 3.8, "r²SCAN-D4": 3.68, "B2GP-PLYP-D3(BJ)": 3.83, "CCSD(T)": 3.82}, {"member": "e⁻ + SiF3I → SiF2I + F⁻ (X = F)", "ωB97M-V": 3.4, "PBE0-D3(BJ)": 3.24, "r²SCAN-D4": 3.27, "B2GP-PLYP-D3(BJ)": 3.3, "CCSD(T)": 3.45}, {"member": "e⁻ + SiCl3I → SiCl2I + Cl⁻ (X = Cl)", "ωB97M-V": 1.02, "PBE0-D3(BJ)": 0.9, "r²SCAN-D4": 0.82, "B2GP-PLYP-D3(BJ)": 0.95, "CCSD(T)": 1.01}, {"member": "e⁻ + SiBr3I → SiBr2I + Br⁻ (X = Br)", "ωB97M-V": 0.46, "PBE0-D3(BJ)": 0.36, "r²SCAN-D4": 0.26, "B2GP-PLYP-D3(BJ)": 0.41, "CCSD(T)": 0.42}, {"member": "e⁻ + SiI(NMe2)3 → SiI(NMe2)2 + NMe2⁻ (X = NMe2, dimethylamido)", "ωB97M-V": 3.7, "PBE0-D3(BJ)": 3.47, "r²SCAN-D4": 3.29, "B2GP-PLYP-D3(BJ)": 3.62}, {"member": "e⁻ + SiI(OMe)3 → SiI(OMe)2 + OCH3⁻ (X = OMe, methoxo)", "ωB97M-V": 3.66, "PBE0-D3(BJ)": 3.42, "r²SCAN-D4": 3.35, "B2GP-PLYP-D3(BJ)": 3.59, "CCSD(T)": 3.65}], "agreement": {"margin": 0.05, "all methods": {"on_each_member's_sign": {"agree": 7, "disagree": 0}, "on_each_pair's_order": {"agree": 19, "disagree": 0, "too_close_to_tell": 2}}, "PBE0-D3(BJ) against ωB97M-V": {"on_each_member's_sign": {"agree": 7, "disagree": 0}, "on_each_pair's_order": {"agree": 20, "disagree": 0, "too_close_to_tell": 1}, "mean_difference": -0.141, "mean_absolute_difference_as_percent_of_the_mean_size": 5.2, "mean_absolute_difference_in_changes_between_members_as_percent_of_their_mean_size": 5.7}, "r²SCAN-D4 against ωB97M-V": {"on_each_member's_sign": {"agree": 7, "disagree": 0}, "on_each_pair's_order": {"agree": 19, "disagree": 0, "too_close_to_tell": 2}, "mean_difference": -0.23, "mean_absolute_difference_as_percent_of_the_mean_size": 8.4, "mean_absolute_difference_in_changes_between_members_as_percent_of_their_mean_size": 7.4}, "B2GP-PLYP-D3(BJ) against ωB97M-V": {"on_each_member's_sign": {"agree": 7, "disagree": 0}, "on_each_pair's_order": {"agree": 20, "disagree": 0, "too_close_to_tell": 1}, "mean_difference": -0.0429, "mean_absolute_difference_as_percent_of_the_mean_size": 3.0, "mean_absolute_difference_in_changes_between_members_as_percent_of_their_mean_size": 4.8}, "CCSD(T) against ωB97M-V": {"on_each_member's_sign": {"agree": 6, "disagree": 0}, "on_each_pair's_order": {"agree": 15, "disagree": 0}, "mean_difference": -0.01, "mean_absolute_difference_as_percent_of_the_mean_size": 1.4, "mean_absolute_difference_in_changes_between_members_as_percent_of_their_mean_size": 3.4}}}, {"quantity": "the threshold at 0 K of dissociative ionisation, in eV", "methods_and_checks": ["A threshold is the least energy that an electron has to bring for the parts at rest, with no barrier or resonance calculated, and a negative one means that the step gives out energy. Single points in PySCF, in a triple-zeta basis with diffuse functions (quadruple zeta for CCSD(T)), on ωB97X-D3(BJ) structures, with a shared spin–orbit shift and, unless the value is vertical, zero-point energy. A member may never have been made. Each ion has the lowest form that any start reached. Other isomers weren't searched for, and may lie lower. The check that follows covers only the members that are marked as within it. On 16 measured thresholds of dissociative ionisation (of halomethanes, three hydrides and three carbonyls), ωB97M-V is off by a mean of 0.25 eV (2.1%), which passes the limit of 3% that was set beforehand, as do its trends."], "members": [{"member": "e⁻ + SiH3I → SiH2I⁺ + H + 2 e⁻ (X = H)", "ωB97M-V": 11.39, "PBE0-D3(BJ)": 11.33, "r²SCAN-D4": 11.39, "B2GP-PLYP-D3(BJ)": 11.29, "CCSD(T)": 11.42}, {"member": "e⁻ + SiMe3I → SiMe2I⁺ + CH3 + 2 e⁻ (X = Me)", "ωB97M-V": 10.48, "PBE0-D3(BJ)": 10.4, "r²SCAN-D4": 10.26, "B2GP-PLYP-D3(BJ)": 10.36, "CCSD(T)": 10.52}, {"member": "e⁻ + SiF3I → SiF2I⁺ + F + 2 e⁻ (X = F)", "ωB97M-V": 14.79, "PBE0-D3(BJ)": 14.68, "r²SCAN-D4": 14.81, "B2GP-PLYP-D3(BJ)": 14.75, "CCSD(T)": 14.87}, {"member": "e⁻ + SiCl3I → SiCl2I⁺ + Cl + 2 e⁻ (X = Cl)", "ωB97M-V": 12.14, "PBE0-D3(BJ)": 12.11, "r²SCAN-D4": 12.11, "B2GP-PLYP-D3(BJ)": 12.02, "CCSD(T)": 12.1}, {"member": "e⁻ + SiBr3I → SiBr2I⁺ + Br + 2 e⁻ (X = Br)", "ωB97M-V": 11.1, "PBE0-D3(BJ)": 11.16, "r²SCAN-D4": 11.14, "B2GP-PLYP-D3(BJ)": 11.07, "CCSD(T)": 11.11}, {"member": "e⁻ + SiI(NMe2)3 → SiI(NMe2)2⁺ + NMe2 + 2 e⁻ (X = NMe2, dimethylamido)", "ωB97M-V": 9.85, "PBE0-D3(BJ)": 9.71, "r²SCAN-D4": 9.56, "B2GP-PLYP-D3(BJ)": 9.76}, {"member": "e⁻ + SiI(OMe)3 → SiI(OMe)2⁺ + OCH3 + 2 e⁻ (X = OMe, methoxo)", "ωB97M-V": 11.57, "PBE0-D3(BJ)": 11.43, "r²SCAN-D4": 11.4, "B2GP-PLYP-D3(BJ)": 11.54, "CCSD(T)": 11.68}], "agreement": {"margin": 0.05, "all methods": {"on_each_member's_sign": {"agree": 7, "disagree": 0}, "on_each_pair's_order": {"agree": 20, "disagree": 0, "too_close_to_tell": 1}}, "PBE0-D3(BJ) against ωB97M-V": {"on_each_member's_sign": {"agree": 7, "disagree": 0}, "on_each_pair's_order": {"agree": 21, "disagree": 0}, "mean_difference": -0.0714, "mean_absolute_difference_as_percent_of_the_mean_size": 0.8, "mean_absolute_difference_in_changes_between_members_as_percent_of_their_mean_size": 4.7}, "r²SCAN-D4 against ωB97M-V": {"on_each_member's_sign": {"agree": 7, "disagree": 0}, "on_each_pair's_order": {"agree": 20, "disagree": 0, "too_close_to_tell": 1}, "mean_difference": -0.0929, "mean_absolute_difference_as_percent_of_the_mean_size": 0.9, "mean_absolute_difference_in_changes_between_members_as_percent_of_their_mean_size": 8.8}, "B2GP-PLYP-D3(BJ) against ωB97M-V": {"on_each_member's_sign": {"agree": 7, "disagree": 0}, "on_each_pair's_order": {"agree": 21, "disagree": 0}, "mean_difference": -0.0757, "mean_absolute_difference_as_percent_of_the_mean_size": 0.7, "mean_absolute_difference_in_changes_between_members_as_percent_of_their_mean_size": 2.7}, "CCSD(T) against ωB97M-V": {"on_each_member's_sign": {"agree": 6, "disagree": 0}, "on_each_pair's_order": {"agree": 15, "disagree": 0}, "mean_difference": 0.0383, "mean_absolute_difference_as_percent_of_the_mean_size": 0.4, "mean_absolute_difference_in_changes_between_members_as_percent_of_their_mean_size": 3.9}}}, {"quantity": "the threshold at 0 K of dissociative attachment, with the electron on what remains, in eV", "methods_and_checks": ["A threshold is the least energy that an electron has to bring for the parts at rest, with no barrier or resonance calculated, and a negative one means that the step gives out energy. Single points in PySCF, in a triple-zeta basis with diffuse functions (quadruple zeta for CCSD(T)), on ωB97X-D3(BJ) structures, with a shared spin–orbit shift and, unless the value is vertical, zero-point energy. A member may never have been made. Each ion has the lowest form that any start reached. Other isomers weren't searched for, and may lie lower. Thresholds of attachment aren't checked against measurements."], "members": [{"member": "e⁻ + SiH3I → SiH2I⁻ + H (X = H)", "ωB97M-V": 1.57, "PBE0-D3(BJ)": 1.53, "r²SCAN-D4": 1.59, "B2GP-PLYP-D3(BJ)": 1.65, "CCSD(T)": 1.63}, {"member": "e⁻ + SiMe3I → SiMe2I⁻ + CH3 (X = Me)", "ωB97M-V": 2.05, "PBE0-D3(BJ)": 2.07, "r²SCAN-D4": 1.94, "B2GP-PLYP-D3(BJ)": 2.05, "CCSD(T)": 2.01}, {"member": "e⁻ + SiF3I → SiF2I⁻ + F (X = F)", "ωB97M-V": 3.73, "PBE0-D3(BJ)": 3.69, "r²SCAN-D4": 3.89, "B2GP-PLYP-D3(BJ)": 3.86, "CCSD(T)": 3.92}, {"member": "e⁻ + SiCl3I → SiCl2I⁻ + Cl (X = Cl)", "ωB97M-V": 1.44, "PBE0-D3(BJ)": 1.48, "r²SCAN-D4": 1.55, "B2GP-PLYP-D3(BJ)": 1.47, "CCSD(T)": 1.47}, {"member": "e⁻ + SiBr3I → SiBr2I⁻ + Br (X = Br)", "ωB97M-V": 0.42, "PBE0-D3(BJ)": 0.58, "r²SCAN-D4": 0.63, "B2GP-PLYP-D3(BJ)": 0.56, "CCSD(T)": 0.5}, {"member": "e⁻ + SiI(NMe2)3 → SiI(NMe2)2⁻ + NMe2 (X = NMe2, dimethylamido)", "ωB97M-V": 2.05, "PBE0-D3(BJ)": 2.03, "r²SCAN-D4": 1.91, "B2GP-PLYP-D3(BJ)": 2.18}, {"member": "e⁻ + SiI(OMe)3 → SiI(OMe)2⁻ + OCH3 (X = OMe, methoxo)", "ωB97M-V": 2.62, "PBE0-D3(BJ)": 2.56, "r²SCAN-D4": 2.59, "B2GP-PLYP-D3(BJ)": 2.81, "CCSD(T)": 2.8}], "agreement": {"margin": 0.05, "all methods": {"on_each_member's_sign": {"agree": 7, "disagree": 0}, "on_each_pair's_order": {"agree": 19, "disagree": 0, "too_close_to_tell": 2}}, "PBE0-D3(BJ) against ωB97M-V": {"on_each_member's_sign": {"agree": 7, "disagree": 0}, "on_each_pair's_order": {"agree": 19, "disagree": 0, "too_close_to_tell": 2}, "mean_difference": 0.00857, "mean_absolute_difference_as_percent_of_the_mean_size": 2.7, "mean_absolute_difference_in_changes_between_members_as_percent_of_their_mean_size": 6.9}, "r²SCAN-D4 against ωB97M-V": {"on_each_member's_sign": {"agree": 7, "disagree": 0}, "on_each_pair's_order": {"agree": 19, "disagree": 0, "too_close_to_tell": 2}, "mean_difference": 0.0314, "mean_absolute_difference_as_percent_of_the_mean_size": 5.6, "mean_absolute_difference_in_changes_between_members_as_percent_of_their_mean_size": 13.5}, "B2GP-PLYP-D3(BJ) against ωB97M-V": {"on_each_member's_sign": {"agree": 7, "disagree": 0}, "on_each_pair's_order": {"agree": 20, "disagree": 0, "too_close_to_tell": 1}, "mean_difference": 0.1, "mean_absolute_difference_as_percent_of_the_mean_size": 5.0, "mean_absolute_difference_in_changes_between_members_as_percent_of_their_mean_size": 6.6}, "CCSD(T) against ωB97M-V": {"on_each_member's_sign": {"agree": 6, "disagree": 0}, "on_each_pair's_order": {"agree": 15, "disagree": 0}, "mean_difference": 0.0833, "mean_absolute_difference_as_percent_of_the_mean_size": 4.9, "mean_absolute_difference_in_changes_between_members_as_percent_of_their_mean_size": 7.9}}}]}